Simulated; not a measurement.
{"material": "amorphous Y₀.₉Ga₀.₁O₁.₅ on monolayer MoS₂", "family": "amorphous insulators on monolayer channels", "design": {"channel": "MoS2", "host": "Y", "guest": "Ga", "share": 0.1, "nitrogen": 0}, "what": "one periodic stack of amorphous Y₀.₉Ga₀.₁O₁.₅ and monolayer MoS₂, with two interfaces", "formula": "Ga4Mo12Y40H8O70S24", "method": "A stack is periodic, with one perfect trigonal prismatic sheet of 12 formula units between the two faces of a film of the insulator. The film was melted and quenched alone by the learned potential PET-MAD, with every mass set to 25 u, and four hydrogens on each face, which extra anions balance (two H₂O in an oxide). Restraints kept it within 21 Å, the anions apart, and each hydrogen on an anion near its face. That potential, with D3's dispersion, laid the sheet on the film and set the stack's height. Then r²SCAN+rVV10 relaxed its atoms for up to about eight steps at Γ, and r²SCAN at one other k-point lined up the sheet and the film's middle by the potentials at their atoms. The insulator's edges are medians over 6 cells of the glass alone, which PET-MAD quenched and r²SCAN relaxed. They are from PBE0 with 1/ε∞ of exact exchange, in one snapshot of PET-MAD's zero-point and 300 K vibrations. The sheet is cut from the 2H crystal, as r²SCAN+rVV10 relaxes that. Its edges are the free sheet's in HSE06, each moved as spin–orbit coupling moves r²SCAN's. The code is our DFT code, but for the crystal, the spin–orbit shifts and the glass's ε∞, which are VASP's.", "check_against_measurements": {"summary": "This method failed its check, against 20 barriers for holes by photoemission on MoS₂ and WS₂ of one or more layers. A change of insulator was 1.31 eV off (root mean square), where 0.5 was allowed and predicting no change gives 1.28. The values were 1.0 eV off, and the worst, one each of TiO₂ and ZnO, 2.5 eV. Three changes of channel on silica were 0.95 eV off, against 0.57. Six conduction edges by internal photoemission were from 0.4 eV too low to 1.4 eV too high. These figures are from before hydrogen was tethered to the anions in the melt. The channel's gap, which the barrier for electrons subtracts, is unchecked, as are the density, the permittivity and the bonds.", "properties": {}}, "caveats": ["The barriers rest on the dipoles of the film's faces, which the potential and the assumed amount of hydrogen set, and the standard errors leave that out. The potential feels no long-range field, and nothing keeps a film unpolarised. So a stack's barriers are for the film's middle, between faces whose own can differ by 2 eV. An insulator that is grown on a sheet may meet it quite differently, and its screening of the sheet's gap isn't included.", "A stack has a gap if r²SCAN gives it over 0.3 eV at its one k-point. The others are averaged in, and the mean is unsound if they are the majority.", "By our own rule, a cell is partly crystallised if its cations' strongest Bragg peak is over half a perfect crystal's. Glassy ones have 0.15 to 0.4 of it, and some lie between.", "The hybrid's gaps of these glasses can miss those of real films by about 2 eV either way. Silica's is 9.9 eV against a measured 8.9 (Afanas'ev and Stesmans, 2000).", "The quick quench leaves defects in some films, such as molecules of water, or silicon with under four anions."], "this_stack": {"electron_barrier_ev": 3.451, "hole_barrier_ev": 0.13, "r2scan_gap_at_one_k_point_ev": 1.099}, "mean_of_all_stacks": {"electron_barrier_ev": 3.301, "hole_barrier_ev": 0.289, "percent_with_a_gap": 100.0}, "partly_crystallised": false, "strongest_bragg_peak_of_the_cations": 0.496, "closest_pair_across_without_hydrogen": {"atoms": "S–O", "angstrom": 2.88}, "hydrogens_on_no_anion": 0, "oxygens_with_two_or_more_hydrogens": 0, "quench_ps": 15.0, "structure_from_learned_potential": {"lattice_angstrom": [[11.0, 0.0, 0.0], [-5.5, 9.526, 0.0], [0.0, 0.0, 24.424]], "sites_fractional": [["Mo", 0.1675, 0.6334, 0.0603], ["S", 0.8374, 0.298, 0.9992], ["S", 0.8322, 0.2996, 0.1251], ["Mo", 0.3331, 0.9645, 0.0578], ["S", 0.0007, 0.6321, 0.9962], ["S", 0.0017, 0.6346, 0.1239], ["Mo", 0.1679, 0.1319, 0.0603], ["S", 0.8329, 0.8002, 0.9972], ["S", 0.8365, 0.8003, 0.1246], ["Mo", 0.3345, 0.4666, 0.0617], ["S", 0.9987, 0.1337, 0.9994], ["S", 0.0014, 0.1323, 0.1253], ["Mo", 0.5007, 0.8, 0.0607], ["S", 0.1671, 0.4647, 0.998], ["S", 0.1693, 0.4696, 0.1255], ["Mo", 0.5017, 0.2999, 0.0599], ["S", 0.1658, 0.9665, 0.9951], ["S", 0.1686, 0.9629, 0.1217], ["Mo", 0.6686, 0.6344, 0.0611], ["S", 0.3343, 0.3005, 0.9971], ["S", 0.336, 0.2983, 0.1239], ["Mo", 0.8325, 0.9653, 0.0617], ["S", 0.5012, 0.6323, 0.9976], ["S", 0.5016, 0.6342, 0.1251], ["Mo", 0.6668, 0.1312, 0.0606], ["S", 0.3343, 0.7975, 0.9958], ["S", 0.3339, 0.8018, 0.123], ["Mo", 0.8355, 0.4674, 0.0607], ["S", 0.503, 0.1346, 0.9953], ["S", 0.4965, 0.1291, 0.1217], ["Mo", 0.0006, 0.7989, 0.0594], ["S", 0.6688, 0.468, 0.997], ["S", 0.6683, 0.468, 0.1238], ["Mo", 0.0024, 0.3008, 0.0631], ["S", 0.6681, 0.9662, 0.997], ["S", 0.666, 0.9664, 0.1251], ["O", 0.4256, 0.1045, 0.818], ["O", 0.5856, 0.2784, 0.2278], ["Y", 0.8034, 0.2376, 0.7526], ["O", 0.1891, 0.1303, 0.5806], ["O", 0.0457, 0.5114, 0.5578], ["O", 0.6549, 0.345, 0.7592], ["Y", 0.6779, 0.036, 0.649], ["O", 0.8046, 0.3558, 0.8879], ["O", 0.3107, 0.6727, 0.2518], ["Y", 0.5087, 0.417, 0.3744], ["O", 0.1548, 0.0818, 0.2328], ["O", 0.8893, 0.7355, 0.7466], ["Y", 0.1516, 0.5134, 0.7684], ["O", 0.1214, 0.2175, 0.8851], ["O", 0.9585, 0.4839, 0.7268], ["Y", 0.4013, 0.5628, 0.6776], ["O", 0.5569, 0.4672, 0.2844], ["O", 0.9024, 0.1091, 0.2735], ["O", 0.4677, 0.2434, 0.6412], ["O", 0.5089, 0.8013, 0.6769], ["Y", 0.6115, 0.3448, 0.8466], ["Y", 0.0045, 0.4291, 0.6443], ["O", 0.8587, 0.7712, 0.545], ["O", 0.3462, 0.3347, 0.4397], ["Y", 0.1164, 0.8875, 0.7335], ["O", 0.855, 0.539, 0.625], ["Y", 0.4537, 0.1644, 0.7216], ["O", 0.473, 0.8693, 0.3532], ["O", 0.5305, 0.7713, 0.5158], ["Y", 0.6408, 0.682, 0.5782], ["Y", 0.5341, 0.744, 0.4195], ["O", 0.2987, 0.3987, 0.2389], ["Ga", 0.5826, 0.1999, 0.4841], ["O", 0.2404, 0.6398, 0.6421], ["Y", 0.2817, 0.6175, 0.5478], ["Y", 0.858, 0.3468, 0.3646], ["O", 0.8037, 0.0538, 0.5115], ["Ga", 0.6091, 0.9643, 0.5214], ["Y", 0.9309, 0.9219, 0.2607], ["Y", 0.992, 0.6827, 0.5617], ["Y", 0.6989, 0.9808, 0.3147], ["O", 0.8607, 0.0835, 0.7104], ["O", 0.9454, 0.2584, 0.4289], ["O", 0.0014, 0.9369, 0.6673], ["Y", 0.3777, 0.256, 0.2541], ["O", 0.9992, 0.9446, 0.3444], ["Y", 0.0922, 0.3171, 0.2783], ["O", 0.6512, 0.6182, 0.42], ["O", 0.2333, 0.1357, 0.7375], ["O", 0.6832, 0.1644, 0.3329], ["Y", 0.8951, 0.1981, 0.8765], ["O", 0.9947, 0.3217, 0.8071], ["Y", 0.2443, 0.1505, 0.8282], ["O", 0.3979, 0.5242, 0.5866], ["O", 0.0322, 0.0588, 0.4658], ["O", 0.7044, 0.5769, 0.851], ["O", 0.7523, 0.9001, 0.6129], ["Y", 0.9558, 0.3011, 0.521], ["O", 0.6107, 0.3068, 0.4218], ["O", 0.3875, 0.1899, 0.3365], ["Y", 0.7632, 0.4904, 0.263], ["O", 0.2997, 0.0118, 0.4307], ["O", 0.9806, 0.2189, 0.601], ["O", 0.424, 0.3643, 0.847], ["O", 0.5731, 0.0522, 0.7275], ["Y", 0.4823, 0.0743, 0.3764], ["O", 0.8695, 0.9768, 0.8846], ["O", 0.901, 0.7103, 0.2731], ["O", 0.5572, 0.0417, 0.5775], ["O", 0.4578, 0.2048, 0.5304], ["O", 0.8943, 0.3757, 0.2668], ["O", 0.7601, 0.3283, 0.5145], ["Y", 0.5118, 0.5971, 0.8304], ["O", 0.1896, 0.4057, 0.5065], ["Y", 0.855, 0.7954, 0.8328], ["O", 0.1753, 0.2678, 0.3473], ["O", 0.2176, 0.821, 0.5457], ["O", 0.3677, 0.5503, 0.7654], ["Y", 0.4778, 0.6091, 0.265], ["O", 0.0842, 0.928, 0.8189], ["Y", 0.7857, 0.5332, 0.7091], ["O", 0.0909, 0.4632, 0.3458], ["Y", 0.4992, 0.9457, 0.8066], ["O", 0.1351, 0.7659, 0.3659], ["O", 0.441, 0.7484, 0.8638], ["O", 0.7401, 0.9328, 0.3974], ["Ga", 0.8787, 0.0626, 0.4397], ["O", 0.637, 0.6169, 0.6694], ["O", 0.6117, 0.4841, 0.5414], ["Y", 0.2, 0.4134, 0.4144], ["O", 0.1555, 0.3905, 0.6944], ["Y", 0.1822, 0.1016, 0.3931], ["Y", 0.7398, 0.521, 0.4704], ["O", 0.7681, 0.2692, 0.6564], ["Y", 0.776, 0.8399, 0.7032], ["O", 0.2627, 0.7694, 0.7569], ["O", 0.7898, 0.4981, 0.3519], ["O", 0.9666, 0.6619, 0.4648], ["O", 0.6822, 0.8064, 0.2657], ["Y", 0.3304, 0.0383, 0.5885], ["Y", 0.6567, 0.3351, 0.5942], ["O", 0.6821, 0.7916, 0.7883], ["Y", 0.953, 0.9987, 0.5603], ["O", 0.5597, 0.0318, 0.4598], ["Y", 0.1998, 0.7986, 0.4533], ["O", 0.4108, 0.577, 0.3541], ["Ga", 0.3392, 0.8002, 0.6862], ["O", 0.2915, 0.6595, 0.4399], ["Y", 0.3456, 0.3319, 0.5324], ["Y", 0.9265, 0.7284, 0.3643], ["Y", 0.0817, 0.1649, 0.6752], ["O", 0.3051, 0.9476, 0.6724], ["Y", 0.2601, 0.6835, 0.3378], ["O", 0.7061, 0.111, 0.829], ["H", 0.2782, 0.6894, 0.2177], ["H", 0.5997, 0.2065, 0.2124], ["H", 0.8286, 0.2825, 0.2537], ["H", 0.148, 0.0952, 0.1942], ["H", 0.9581, 0.0092, 0.9031], ["H", 0.1978, 0.3055, 0.8978], ["H", 0.8637, 0.447, 0.9036], ["H", 0.4195, 0.7541, 0.9015]]}, "structure_after_r2scan": {"lattice_angstrom": [[11.0, 0.0, 0.0], [-5.5, 9.526, 0.0], [0.0, 0.0, 24.424]], "sites_fractional": [["Mo", 0.1662, 0.6007, 0.059], ["S", 0.8354, 0.2657, 0.9967], ["S", 0.8319, 0.2679, 0.1237], ["Mo", 0.3333, 0.9349, 0.0577], ["S", 0.0, 0.6009, 0.9946], ["S", 0.9995, 0.6015, 0.1228], ["Mo", 0.1675, 0.101, 0.0598], ["S", 0.8332, 0.7697, 0.9946], ["S", 0.8342, 0.7676, 0.1232], ["Mo", 0.3336, 0.4347, 0.0598], ["S", 0.0, 0.1011, 0.9974], ["S", 0.9991, 0.1002, 0.1241], ["Mo", 0.5003, 0.7682, 0.059], ["S", 0.1663, 0.4334, 0.9958], ["S", 0.1681, 0.4365, 0.1242], ["Mo", 0.5015, 0.2688, 0.0589], ["S", 0.1663, 0.936, 0.9943], ["S", 0.1672, 0.9319, 0.1223], ["Mo", 0.6671, 0.6022, 0.0586], ["S", 0.3332, 0.2678, 0.9955], ["S", 0.3363, 0.269, 0.1233], ["Mo", 0.8323, 0.9341, 0.0599], ["S", 0.4992, 0.6008, 0.9949], ["S", 0.5009, 0.6021, 0.1235], ["Mo", 0.6664, 0.0997, 0.0593], ["S", 0.3331, 0.767, 0.9948], ["S", 0.3332, 0.7694, 0.1221], ["Mo", 0.8335, 0.4348, 0.0586], ["S", 0.5019, 0.1024, 0.9943], ["S", 0.4987, 0.0999, 0.1222], ["Mo", 0.9999, 0.768, 0.0583], ["S", 0.6669, 0.4355, 0.9946], ["S", 0.6685, 0.4372, 0.1224], ["Mo", 0.0012, 0.2683, 0.0609], ["S", 0.6672, 0.934, 0.995], ["S", 0.6653, 0.9338, 0.1238], ["O", 0.4246, 0.1177, 0.8183], ["O", 0.5705, 0.2781, 0.2249], ["Y", 0.8024, 0.2502, 0.7518], ["O", 0.1902, 0.1391, 0.5797], ["O", 0.0485, 0.5218, 0.5584], ["O", 0.6538, 0.3576, 0.7593], ["Y", 0.6755, 0.0452, 0.6497], ["O", 0.8038, 0.3683, 0.8922], ["O", 0.3124, 0.6822, 0.2525], ["Y", 0.5109, 0.4234, 0.3754], ["O", 0.1571, 0.0775, 0.2304], ["O", 0.8913, 0.7487, 0.7473], ["Y", 0.1519, 0.5279, 0.7675], ["O", 0.121, 0.2293, 0.8882], ["O", 0.9574, 0.495, 0.7268], ["Y", 0.4017, 0.576, 0.6782], ["O", 0.5523, 0.4726, 0.285], ["O", 0.9072, 0.118, 0.2727], ["O", 0.4675, 0.2531, 0.6408], ["O", 0.5087, 0.8138, 0.6779], ["Y", 0.6125, 0.356, 0.8465], ["Y", 0.004, 0.4392, 0.6443], ["O", 0.8598, 0.7813, 0.5462], ["O", 0.3477, 0.3409, 0.4399], ["Y", 0.1179, 0.9019, 0.7344], ["O", 0.855, 0.549, 0.6251], ["Y", 0.4536, 0.1771, 0.7213], ["O", 0.4773, 0.8779, 0.3523], ["O", 0.5328, 0.78, 0.5152], ["Y", 0.6419, 0.6927, 0.5793], ["Y", 0.5384, 0.7537, 0.4199], ["O", 0.2969, 0.4079, 0.235], ["Ga", 0.5869, 0.2084, 0.4856], ["O", 0.2395, 0.6508, 0.6441], ["Y", 0.2832, 0.6279, 0.5483], ["Y", 0.8607, 0.3564, 0.3653], ["O", 0.8067, 0.0641, 0.5119], ["Ga", 0.6119, 0.9729, 0.5219], ["Y", 0.9338, 0.9285, 0.2622], ["Y", 0.9936, 0.6926, 0.5623], ["Y", 0.7023, 0.9902, 0.315], ["O", 0.8602, 0.096, 0.711], ["O", 0.9486, 0.2676, 0.4281], ["O", 0.0022, 0.9498, 0.6681], ["Y", 0.3684, 0.2617, 0.2582], ["O", 0.002, 0.9506, 0.3447], ["Y", 0.0935, 0.3283, 0.2784], ["O", 0.6595, 0.6296, 0.4181], ["O", 0.2343, 0.1483, 0.7383], ["O", 0.6876, 0.1748, 0.3318], ["Y", 0.8934, 0.2123, 0.8756], ["O", 0.9945, 0.3386, 0.8084], ["Y", 0.2457, 0.1636, 0.8282], ["O", 0.3991, 0.5366, 0.5878], ["O", 0.0361, 0.0715, 0.4658], ["O", 0.7061, 0.588, 0.853], ["O", 0.752, 0.9115, 0.6133], ["Y", 0.9604, 0.3128, 0.521], ["O", 0.6143, 0.3141, 0.4227], ["O", 0.393, 0.1964, 0.3382], ["Y", 0.7568, 0.4921, 0.2643], ["O", 0.2978, 0.0131, 0.4286], ["O", 0.9837, 0.232, 0.6013], ["O", 0.4251, 0.376, 0.8507], ["O", 0.5729, 0.0647, 0.7287], ["Y", 0.4872, 0.0828, 0.3776], ["O", 0.8686, 0.9887, 0.8852], ["O", 0.89, 0.7121, 0.273], ["O", 0.5564, 0.0484, 0.5774], ["O", 0.4595, 0.214, 0.5302], ["O", 0.8937, 0.3838, 0.2653], ["O", 0.7629, 0.3387, 0.5162], ["Y", 0.5118, 0.6091, 0.8307], ["O", 0.1937, 0.418, 0.5059], ["Y", 0.8552, 0.8057, 0.8329], ["O", 0.1914, 0.2791, 0.3427], ["O", 0.2199, 0.8285, 0.5453], ["O", 0.3666, 0.5596, 0.7664], ["Y", 0.4791, 0.6184, 0.2676], ["O", 0.0846, 0.9423, 0.8204], ["Y", 0.7866, 0.5461, 0.7095], ["O", 0.0933, 0.4686, 0.3451], ["Y", 0.4973, 0.9587, 0.807], ["O", 0.1232, 0.7594, 0.3672], ["O", 0.4462, 0.7638, 0.8645], ["O", 0.7437, 0.9421, 0.3974], ["Ga", 0.8805, 0.0723, 0.4404], ["O", 0.6377, 0.6293, 0.6702], ["O", 0.6094, 0.4934, 0.5422], ["Y", 0.2052, 0.4222, 0.414], ["O", 0.1544, 0.4015, 0.6953], ["Y", 0.1857, 0.1106, 0.3945], ["Y", 0.7386, 0.5284, 0.4723], ["O", 0.7664, 0.2791, 0.6574], ["Y", 0.7779, 0.8521, 0.7036], ["O", 0.2643, 0.7833, 0.7583], ["O", 0.7856, 0.5017, 0.3515], ["O", 0.9642, 0.6668, 0.4668], ["O", 0.6828, 0.8158, 0.2651], ["Y", 0.3307, 0.0463, 0.5877], ["Y", 0.6575, 0.3463, 0.5951], ["O", 0.6816, 0.7994, 0.7888], ["Y", 0.9549, 0.0086, 0.5614], ["O", 0.5638, 0.0408, 0.46], ["Y", 0.1966, 0.802, 0.4534], ["O", 0.413, 0.585, 0.3556], ["Ga", 0.3391, 0.8129, 0.6871], ["O", 0.2931, 0.6679, 0.4381], ["Y", 0.3471, 0.3419, 0.5338], ["Y", 0.917, 0.7317, 0.3658], ["Y", 0.0813, 0.178, 0.6758], ["O", 0.3046, 0.9593, 0.6726], ["Y", 0.2605, 0.6922, 0.3393], ["O", 0.704, 0.1272, 0.8301], ["H", 0.261, 0.6663, 0.219], ["H", 0.5827, 0.1976, 0.2231], ["H", 0.8295, 0.2877, 0.2545], ["H", 0.1471, 0.1062, 0.1942], ["H", 0.9641, 0.0269, 0.898], ["H", 0.201, 0.3206, 0.8957], ["H", 0.8634, 0.4636, 0.9043], ["H", 0.4031, 0.7581, 0.8994]]}, "definitions": "The barrier for holes is the channel's valence edge less the insulator's, and that for electrons is the insulator's conduction edge less the channel's. By our own rule, the glass's valence edge passes over one filled level for every 20 anions, which in oxides usually puts it 0.2 to 0.7 eV under the highest, and with nitrogen can put it further. Its conduction edge passes over up to as many empty levels that are spread over fewer than ten atoms.", "run_times": ["r²SCAN and HSE06 on the channel in our DFT code, 2 runs (3 to 12 atoms): 8 to 30 s each on 16 vCPUs (AMD EPYC, Intel Xeon).", "melt, quench and vibrations of the glass with PET-MAD, 6 runs (100 atoms): 735 to 2,559 s each on 4 vCPUs (AMD EPYC, Intel Xeon).", "r²SCAN relaxation of the glass in our DFT code, 6 runs (100 atoms): 115 to 402 s each on 16 vCPUs (AMD EPYC, Intel Xeon).", "levels of the glass in our DFT code, once with HSE06 and twice with dielectric-dependent PBE0, 6 runs (100 atoms): 218 to 368 s each on 16 vCPUs (AMD EPYC).", "melt and quench of the film with PET-MAD, 16 runs (122 atoms): 1,410 to 2,651 s each on 4 vCPUs (AMD EPYC).", "relaxation of the sheet on the film with PET-MAD and D3, 16 runs (158 atoms): 392 to 1,080 s each on 4 vCPUs (AMD EPYC).", "r²SCAN+rVV10 relaxation of the stack in our DFT code, 16 runs (158 atoms): 68 to 136 s each on 16 vCPUs (AMD EPYC, Intel Xeon)."]}